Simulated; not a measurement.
{"material": "amorphous SiO₂/largely crystalline HfO₂ with an oxide layer of 50% P and 50% Y", "family": "dipole layers between amorphous silica and largely crystalline hafnia", "design": {"dopant": "P", "codopant": "Y", "share": 50}, "added_cations_1e14_per_cm2": {"P": 3.63, "Y": 3.63}, "method": "Learned potentials made this structure. NEP89 quenched the two films, and PET-MAD relaxed them, and then, with every mass set to 25 u, melted the middle of the stack at 5000 K, held it at 3200 K for 4.5 ps, cooled it to 1400 K in 9 ps and then to 100 K, and relaxed it. r²SCAN at 500 eV (PAW, Γ point, dipole correction) then relaxed it for up to 12 steps, towards 0.12 eV/Å. Atoms tagged 0 stayed where the potentials put them, and those tagged 2 moved as one body. A threshold shift is the vacuum step of a blank, which is the same stack with a layer of HfO₂, less this stack's. In trials with P alone, no chain of bonds joined the silica to the hafnia in 3 of 16 cells. The shift of such a cell is that of two separate faces with the oxide between them, and not of a bonded gate stack.", "check_against_measurements": "This method missed its check: for six elements, differences between mean shifts were 0.32 V off, where 0.25 was allowed and predicting no change gives 0.44. That supports a large change's direction, and not its size. The other quantities are unchecked. No measured shift was compared for P. Measured with Y alone, in other stacks: −0.14 V for 0.1 nm of its oxide, and −0.22 V for 0.7 nm (Zheng et al., IEEE Transactions on Electron Devices, 2022).", "limits": "There is no silicon channel, gate metal or fixed charge, and the layer was put at the interface by hand. The potentials have no explicit long-range electrostatics. PET-MAD's energies favour large dipoles more than r²SCAN's do, so it probably exaggerates differences between layers. The slab's free faces can set its gap.", "note": "This is one small glass. Its step scatters by about 0.8 V from glass to glass, so only the mean of many is a prediction. A state's shares are as the DFT code divides it among the atoms, and another division would give other shares.", "caution": "Some of these results are doubtful; see the notes after them.", "zero_of_the_shifts": "The blank only adds HfO₂ to HfO₂, which should shift nothing, yet its vacuum step lies 0.26 ± 0.05 V from that of the stack with no layer, for an unknown cause. So the zero of these shifts is unsure by about that much, and those from the blank were mostly more negative than the measured ones.", "threshold_shift_of_all_cells_V": {"mean": -0.352, "standard_error": 0.103, "cells": 126, "mean_from_the_stack_with_no_layer": -0.091}, "r2SCAN": {"vacuum_step_hafnia_less_silica_eV": -0.295, "slab_gap_eV": 4.288, "highest_filled_state_shares": {"O": 0.95, "Si": 0.0, "Hf": 0.03, "Y": 0.02, "P": 0.0}, "lowest_empty_state_shares": {"O": 0.68, "Si": 0.24, "Hf": 0.01, "Y": 0.07, "P": 0.0}, "threshold_shift_V": -1.29, "largest_force_left_eV_per_angstrom": 0.093, "dopants": {"P": {"effective_coordination_number": 3.94, "oxygen_bond_angstrom": 1.543, "share_of_its_oxygens_on_Si": 0.06, "share_of_its_oxygens_on_Hf": 0.44}, "Y": {"effective_coordination_number": 5.26, "oxygen_bond_angstrom": 2.255, "share_of_its_oxygens_on_Si": 0.0, "share_of_its_oxygens_on_Hf": 0.6}}, "Si_O_Si_bridges": 47, "oxygens_on_one_Si": 2, "O_O_bonds": 0}, "structure_from_the_learned_potentials": {"cell_angstrom": [10.5, 10.5, 30.0], "elements": "O O Si O O O O Si O O O Si O O O Si O Si Si O O O O O O O Si O Si Si O O O Si O O Si O Si O Si O O O O Si O O Si O Si O O O O Si O O Si O O Si Si O O Si Si O Si Si O O O Hf O Hf O Hf Hf Hf Hf Hf O O O O O Hf O O O O O O O Hf O Hf O Hf O Hf O O Hf O Hf O Hf O O O Hf O O O O Hf O O O O O Hf O Hf Hf O O O Hf O Hf O O O O Hf O Hf O O O O O O Y O P Y O O Y O P P O Y O O O O O P O O O O", "tags": "011101100111100111110100110110010101000001100110000011000111101100001101111222121222221211121211222122211122121111222122121211211211111122222121111111111111111111111111", "positions_angstrom": [[8.967, 6.445, 8.363], [10.245, 10.169, 12.988], [1.299, 3.31, 12.047], [5.022, 6.712, 9.978], [9.405, 0.626, 8.249], [8.394, 5.766, 12.595], [9.163, 4.771, 10.398], [9.169, 3.607, 6.494], [5.308, 5.463, 5.535], [4.763, 3.154, 14.043], [8.377, 8.47, 12.606], [7.729, 7.135, 12.02], [3.794, 7.778, 12.047], [7.286, 8.563, 8.126], [1.901, 3.538, 7.776], [0.92, 0.217, 12.04], [8.849, 0.837, 10.694], [2.023, 4.332, 9.167], [9.748, 10.483, 9.677], [3.002, 9.343, 9.885], [4.008, 9.13, 7.615], [3.606, 4.719, 9.329], [6.119, 5.39, 7.968], [0.86, 5.498, 9.036], [4.672, 10.33, 11.585], [7.734, 0.59, 12.958], [3.455, 10.267, 8.611], [8.158, 3.076, 12.124], [3.425, 9.292, 11.444], [6.698, 5.622, 6.416], [3.082, 10.198, 5.453], [0.679, 0.098, 10.424], [2.336, 0.606, 7.787], [8.717, 9.86, 13.346], [7.866, 4.524, 6.069], [1.126, 1.758, 12.401], [9.377, 0.523, 6.622], [7.292, 7.122, 6.06], [1.704, 3.716, 6.173], [3.676, 7.601, 5.32], [1.979, 0.696, 6.192], [2.218, 9.81, 12.364], [6.155, 7.072, 12.419], [3.804, 6.419, 7.5], [4.608, 0.813, 9.134], [4.1, 3.602, 12.661], [6.474, 1.605, 10.785], [8.884, 2.026, 6.169], [8.414, 7.812, 9.037], [9.402, 3.874, 8.079], [4.685, 5.792, 8.691], [0.396, 0.261, 6.044], [1.575, 3.45, 10.444], [2.521, 3.886, 12.902], [2.661, 4.949, 5.61], [9.754, 5.168, 8.984], [0.123, 4.007, 5.811], [0.011, 4.152, 12.525], [7.806, 1.566, 11.667], [4.58, 5.098, 12.115], [7.756, 7.27, 10.417], [7.172, 8.71, 6.492], [9.036, 4.427, 11.953], [4.187, 2.473, 11.445], [8.358, 9.813, 6.123], [4.127, 9.036, 5.999], [3.829, 6.07, 5.917], [2.122, 2.226, 5.616], [4.868, 6.587, 11.577], [4.935, 1.209, 10.726], [5.762, 9.239, 5.826], [9.53, 8.886, 9.484], [1.989, 4.635, 19.013], [7.482, 3.386, 19.148], [0.301, 4.608, 21.057], [3.8, 9.492, 23.145], [0.299, 5.611, 24.625], [2.047, 1.655, 24.249], [3.752, 8.278, 18.92], [7.296, 4.248, 23.156], [5.537, 5.707, 20.531], [2.049, 6.908, 24.253], [9.039, 5.658, 22.674], [7.301, 8.056, 24.68], [9.036, 0.407, 22.662], [0.298, 8.054, 24.676], [3.815, 9.582, 20.962], [0.298, 4.245, 23.151], [7.112, 6.889, 20.559], [2.011, 7.39, 19.061], [7.312, 9.865, 21.079], [5.551, 8.378, 22.865], [8.969, 10.202, 18.682], [2.047, 5.657, 22.67], [8.478, 9.567, 14.927], [7.07, 0.21, 17.742], [7.296, 2.803, 24.678], [7.298, 9.494, 23.146], [9.045, 3.132, 22.862], [8.945, 6.112, 20.441], [9.047, 8.378, 22.862], [0.297, 9.493, 23.147], [7.293, 0.361, 24.62], [0.186, 7.132, 20.775], [4.385, 2.216, 15.863], [0.291, 10.077, 20.832], [9.044, 1.657, 24.248], [5.546, 3.131, 22.864], [2.258, 0.422, 20.518], [5.55, 5.66, 22.672], [1.692, 2.183, 19.92], [5.44, 9.719, 18.766], [0.296, 3.476, 19.414], [2.331, 9.965, 18.772], [3.8, 0.358, 24.619], [2.05, 3.128, 22.859], [0.298, 2.801, 24.671], [8.925, 0.458, 20.502], [5.545, 0.408, 22.66], [3.799, 8.052, 24.676], [4.067, 1.608, 20.319], [2.048, 8.378, 22.861], [7.273, 8.88, 16.943], [5.55, 6.907, 24.258], [3.656, 4.508, 21.023], [3.578, 3.277, 19.174], [5.546, 1.654, 24.249], [7.447, 4.39, 20.944], [9.128, 7.125, 18.641], [0.29, 0.36, 24.618], [5.512, 0.22, 20.532], [5.532, 3.887, 19.432], [2.001, 6.015, 20.565], [8.057, 7.123, 15.364], [9.138, 4.622, 18.836], [9.191, 2.363, 20.092], [7.295, 5.611, 24.636], [9.047, 6.908, 24.258], [3.795, 2.8, 24.678], [3.798, 4.244, 23.152], [2.045, 0.405, 22.666], [8.262, 2.136, 17.385], [3.798, 5.61, 24.627], [3.958, 7.024, 20.542], [0.257, 2.549, 17.554], [5.902, 1.164, 16.486], [9.125, 5.889, 16.847], [6.125, 8.717, 14.741], [7.444, 8.5, 15.478], [1.589, 0.76, 16.702], [2.063, 7.801, 14.689], [6.908, 4.936, 17.441], [4.267, 7.649, 14.753], [6.874, 1.398, 19.487], [1.679, 7.825, 16.169], [5.445, 5.403, 17.174], [4.499, 4.169, 17.119], [0.154, 8.556, 18.951], [0.918, 9.09, 16.64], [0.815, 6.643, 16.59], [9.359, 3.857, 15.932], [10.006, 1.346, 15.639], [5.298, 6.143, 15.849], [9.547, 2.477, 16.529], [3.178, 7.93, 16.798], [3.18, 2.123, 17.556], [3.089, 0.926, 15.251], [5.03, 6.36, 18.356]]}, "structure_after_r2SCAN": {"cell_angstrom": [10.5, 10.5, 30.0], "elements": "O O Si O O O O Si O O O Si O O O Si O Si Si O O O O O O O Si O Si Si O O O Si O O Si O Si O Si O O O O Si O O Si O Si O O O O Si O O Si O O Si Si O O Si Si O Si Si O O O Hf O Hf O Hf Hf Hf Hf Hf O O O O O Hf O O O O O O O Hf O Hf O Hf O Hf O O Hf O Hf O Hf O O O Hf O O O O Hf O O O O O Hf O Hf Hf O O O Hf O Hf O O O O Hf O Hf O O O O O O Y O P Y O O Y O P P O Y O O O O O P O O O O", "tags": "011101100111100111110100110110010101000001100110000011000111101100001101111222121222221211121211222122211122121111222122121211211211111122222121111111111111111111111111", "positions_angstrom": [[8.967, 6.445, 8.363], [10.225, 10.182, 12.951], [1.287, 3.343, 12.048], [5.012, 6.76, 9.939], [9.405, 0.626, 8.249], [8.385, 5.804, 12.584], [9.161, 4.791, 10.396], [9.169, 3.607, 6.494], [5.308, 5.463, 5.535], [4.838, 3.248, 13.946], [8.336, 8.52, 12.592], [7.711, 7.171, 12.021], [3.789, 7.829, 12.013], [7.286, 8.563, 8.126], [1.901, 3.538, 7.776], [0.902, 0.251, 12.027], [8.829, 0.856, 10.674], [2.022, 4.334, 9.168], [9.738, 10.49, 9.681], [2.984, 9.358, 9.877], [4.008, 9.13, 7.615], [3.604, 4.723, 9.318], [6.119, 5.39, 7.968], [0.86, 5.498, 9.036], [4.663, 10.37, 11.576], [7.71, 0.632, 12.934], [3.455, 10.267, 8.611], [8.172, 3.107, 12.102], [3.413, 9.341, 11.434], [6.698, 5.622, 6.416], [3.082, 10.198, 5.453], [0.672, 0.127, 10.408], [2.336, 0.606, 7.787], [8.697, 9.911, 13.329], [7.866, 4.524, 6.069], [1.073, 1.796, 12.383], [9.377, 0.523, 6.622], [7.292, 7.122, 6.06], [1.704, 3.716, 6.173], [3.676, 7.601, 5.32], [1.979, 0.696, 6.192], [2.214, 9.87, 12.347], [6.132, 7.09, 12.396], [3.804, 6.419, 7.5], [4.608, 0.813, 9.134], [4.1, 3.649, 12.598], [6.463, 1.656, 10.774], [8.884, 2.026, 6.169], [8.414, 7.812, 9.037], [9.402, 3.874, 8.079], [4.685, 5.792, 8.691], [0.396, 0.261, 6.044], [1.568, 3.461, 10.443], [2.523, 3.895, 12.896], [2.661, 4.949, 5.61], [9.754, 5.168, 8.984], [0.123, 4.007, 5.811], [0.018, 4.215, 12.522], [7.799, 1.604, 11.649], [4.53, 5.141, 12.017], [7.746, 7.288, 10.414], [7.172, 8.71, 6.492], [9.037, 4.465, 11.956], [4.162, 2.512, 11.388], [8.358, 9.813, 6.123], [4.127, 9.036, 5.999], [3.829, 6.07, 5.917], [2.122, 2.226, 5.616], [4.85, 6.632, 11.537], [4.93, 1.241, 10.713], [5.762, 9.239, 5.826], [9.531, 8.888, 9.478], [1.993, 4.814, 18.855], [7.489, 3.55, 18.988], [0.297, 4.806, 20.892], [3.804, 9.717, 22.989], [0.302, 5.836, 24.469], [2.051, 1.881, 24.092], [3.756, 8.462, 18.77], [7.299, 4.473, 22.999], [5.556, 5.895, 20.368], [2.052, 7.133, 24.097], [9.042, 5.883, 22.517], [7.304, 8.281, 24.523], [9.04, 0.632, 22.506], [0.302, 8.279, 24.519], [3.812, 9.777, 20.808], [0.301, 4.47, 22.994], [7.128, 7.07, 20.371], [2.026, 7.564, 18.9], [7.312, 10.068, 20.923], [5.555, 8.603, 22.708], [8.986, 10.368, 18.53], [2.051, 5.882, 22.513], [8.473, 9.66, 14.918], [7.082, 0.337, 17.608], [7.299, 3.028, 24.521], [7.301, 9.719, 22.989], [9.048, 3.357, 22.705], [8.957, 6.283, 20.277], [9.051, 8.603, 22.705], [0.3, 9.718, 22.99], [7.296, 0.586, 24.463], [0.188, 7.328, 20.609], [4.409, 2.338, 15.762], [0.296, 10.265, 20.674], [9.047, 1.882, 24.091], [5.55, 3.356, 22.707], [2.255, 0.603, 20.368], [5.553, 5.885, 22.515], [1.694, 2.366, 19.779], [5.433, 9.9, 18.626], [0.306, 3.656, 19.262], [2.323, 10.145, 18.616], [3.803, 0.583, 24.462], [2.053, 3.353, 22.702], [0.302, 3.026, 24.514], [8.934, 0.637, 20.351], [5.549, 0.633, 22.503], [3.802, 8.278, 24.519], [4.062, 1.791, 20.177], [2.052, 8.603, 22.705], [7.189, 8.95, 16.876], [5.553, 7.132, 24.102], [3.657, 4.713, 20.861], [3.585, 3.455, 19.041], [5.55, 1.879, 24.092], [7.463, 4.584, 20.78], [9.153, 7.279, 18.466], [0.294, 0.586, 24.462], [5.507, 0.412, 20.381], [5.542, 4.039, 19.299], [2.011, 6.204, 20.402], [8.013, 7.231, 15.253], [9.15, 4.785, 18.674], [9.2, 2.539, 19.942], [7.298, 5.836, 24.479], [9.05, 7.133, 24.101], [3.798, 3.025, 24.521], [3.802, 4.47, 22.996], [2.049, 0.63, 22.509], [8.267, 2.294, 17.227], [3.802, 5.835, 24.471], [3.98, 7.218, 20.38], [0.26, 2.719, 17.404], [5.917, 1.254, 16.333], [9.142, 6.02, 16.702], [6.121, 8.859, 14.629], [7.403, 8.599, 15.415], [1.602, 0.917, 16.596], [2.064, 7.922, 14.539], [6.919, 5.067, 17.298], [4.272, 7.779, 14.644], [6.878, 1.564, 19.318], [1.68, 7.974, 16.017], [5.46, 5.538, 17.026], [4.52, 4.304, 16.961], [0.16, 8.728, 18.794], [0.927, 9.244, 16.472], [0.821, 6.795, 16.443], [9.372, 3.994, 15.755], [10.019, 1.485, 15.5], [5.318, 6.274, 15.697], [9.554, 2.625, 16.375], [3.18, 8.093, 16.646], [3.206, 2.261, 17.446], [3.084, 1.096, 15.124], [5.037, 6.496, 18.195]]}, "notes_on_the_results": {"known_limit": "The melt's height was fixed by an assumed volume for each oxide, mostly near its crystal's, so the added thickness largely repeats that input, and says little about which volumes suit a glass. Also, the blank's own HfO₂ opens about two Si–O–Si bridges a cell, and leaves about four more oxygens on one Si, so a gain in bridges against the blank needn't mean that a layer makes any. "}, "run_times": ["melt and quench of 2 cells with the learned potential PET-MAD, 64 runs (168 atoms): 2,067 to 4,628 s each on 4 vCPUs (AMD EPYC, Intel Xeon).", "r²SCAN relaxation, 128 runs (168 atoms): 126 to 1,154 s each on 16 vCPUs (AMD EPYC, Intel Xeon).", "HSE06 single point, 4 runs (168 atoms): 426 to 1,003 s each on 16 vCPUs (AMD EPYC, Intel Xeon)."]}